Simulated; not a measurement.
{"formula": "NbSn2", "space_group": "Fddd", "property": "vacancy", "of": {"defect": "Sn vacancy", "site": ["Sn", "16g", 0.125, 0.125, 0.5422], "charge": 0}, "method": {"name": "r²SCAN supercell, relaxed in a fixed cell", "program": "dft", "known_error": "In 25 pure metals the vacancy's energy was 0.3 eV from the measured one on average and up to 1.1 eV off; no alloy or metallic compound was checked, and of magnetic compounds only two oxides, whose O vacancies were 0.3 and 0.9 eV too high."}, "notes": ["It is in a supercell of 48 atoms that repeats every 9.9 Å.", "In the compound the chemical potential of Sn is at most its element's, and wherever it is lower, the vacancy costs less by as much.", "An element's sites are numbered in the order in which the structure lists them.", "The values leave out spin–orbit coupling."], "caution": "The crystal's structure or ground state is in some doubt; see the notes after the results.", "structure": {"origin_choice": 2, "cell": {"a": 5.701, "b": 9.873, "c": 19.209}, "sites": [["Nb", "16g", 0.125, 0.125, 0.2523], ["Sn", "16f", 0.125, 0.2932, 0.125], ["Sn", "16g", 0.125, 0.125, 0.5422]], "relaxed_in": "r²SCAN", "starting_structure": "a measured one from the Crystallography Open Database"}, "values": {"formation_energy_with_its_atom_put_in_its_element_eV": 2.36, "the_same_with_no_atom_moved_eV": 2.56, "element_as": "grey Sn (space group Fd-3m)", "change_of_net_moment_muB": 0.0}, "ground_state": {"method": "r²SCAN", "program": "dft", "energy_above_hull_meV_per_atom": 0, "magnetic_order": "none"}, "notes_on_the_results": {"notes": ["Of the sites that DFT relaxed, the cheapest is Sn2.", "Relaxing moves the nearest atoms: 4 Nb by 0.03 Å outwards on average; 3 Sn by between 0.18 Å inwards and 0.23 Å outwards.", "A learned potential (PET-OMat) gave DFT its first guesses. It also pushed the atoms around this vacancy to look for other minima, and the lowest that it reached in that way led DFT to a higher form. Also relaxed: Sn1 from its first guess, 0.21 eV higher (its largest move is Sn's 0.44 Å); Sn2 from a pushed guess, 0.27 eV higher (its largest move is Nb's 2.91 Å and its tightest new contact is Nb–Nb at 2.88 Å); Sn1 from a pushed guess, 0.46 eV higher (its largest move is Nb's 2.71 Å and its tightest new contact is Nb–Nb at 2.92 Å).", "The remaining notes are on the crystal's structure and ground state.", "Only estimates put some other structures of this formula higher, so one may still be lower. They rest on stored DFT results in the DFT code's r²SCAN+rVV10, shifted by a fit to the scale of the DFT code's r²SCAN. Only the shift depends on structures that a learned potential relaxed."]}, "run_times": {"this_property": ["The learned potential PET-OMat, relaxations of a supercell with a vacancy (47 atoms, 2 defect positions): 30 s on 16 vCPUs (AMD EPYC).", "r²SCAN relaxation in a fixed cell, 6 runs (3×3×3 k-mesh): from 3.6 min (47 atoms, 4 steps) to 14 min (47 atoms, 9 steps) on 16 vCPUs (AMD EPYC), summing to 57 min.", "r²SCAN single point, 14 runs: from 22 s (12 atoms, 576 k-points) to 13 min (47 atoms, 3×3×3 k-mesh, spin-polarised) on 16 vCPUs, summing to 87 min.", "r²SCAN single point (12 atoms, 108 k-points): 17 s on 4 vCPUs (Intel Xeon).", "Together these used 38 vCPU-hours.", "Its runs, timed or not, include those on the perfect crystal, but not any shared ones behind its element's energy."]}}